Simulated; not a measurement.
{"formula": "CaCuP", "space_group": "P6_3/mmc", "property": "surface energy and work function", "of": {"face": "(1 0 -1 2)", "termination": "CuP, with 2 Ca at 0.44 Å beneath it as cut"}, "method": {"name": "r²SCAN on a slab", "program": "dft", "known_error": "In our r²SCAN tests, work functions were 0.2 eV too low on average and up to 0.7 (37 faces of 16 crystals), and five elements' mean surface energies within 21% of measurement; compounds' are untested."}, "notes": ["The surface stress is rough: in our test on one face of a metal, it went from 0.8 to 1.9 N/m with the mesh and the thickness.", "The cut breaks 14.2 Ca–Cu (3.04 Å), 14.2 Ca–P (3.04 Å) and 4.7 Cu–P (2.32 Å) bonds per nm², for the two new faces together.", "The slab is bare and stoichiometric. A learned potential (PET-OMat) chose its cut and starting positions, from which r²SCAN relaxed it. A reconstruction may have been missed, and no other thickness was tried."], "caution": "Some of these results are doubtful; see the notes after them.", "structure": {"cell": {"a": 4.01, "c": 7.895}, "sites": [["Ca", "2a", 0, 0, 0], ["Cu", "2c", "1/3", "2/3", 0.25], ["P", "2d", "1/3", "2/3", 0.75]], "relaxed_in": "r²SCAN", "starting_structure": "a calculated one from the Materials Project", "slab": {"atoms": 30, "thickness_A": 13.0, "surface_cell": {"a": 4.01, "b": 10.52, "gamma": 90.0}}}, "values": {"surface_energy_J_per_m2": 1.0, "work_function_eV": 3.16, "tensile_surface_stress_averaged_over_directions_N_per_m": 0.0, "outer_atoms_move_out_from_slab_middle_A": {"P": -0.13, "Cu": -0.15}}, "ground_state": {"method": "r²SCAN", "program": "dft", "energy_above_hull_meV_per_atom": 0, "magnetic_order": "none"}, "notes_on_the_results": {"notes": ["Those differ slightly, which adds to the error of any difference between the runs, and can by itself fail a check.", "The slab has a gap of 0.14 eV, at whose middle the Fermi level is taken.", "The remaining notes are on the crystal's structure and ground state.", "The ground state's bands, in r²SCAN, touch or overlap only slightly, and that functional can close a real gap."]}, "run_times": {"this_property": ["The learned potential PET-OMat, first guess at the structure, which DFT may not use (6 atoms): 8 s on 4 vCPUs (AMD EPYC).", "The learned potential PET-OMat, screening and relaxations of candidate slabs, 3 runs (at most 112 atoms): from 23 s (1 face) to 2.7 min (13 faces) on 16 vCPUs, summing to 3.7 min.", "r²SCAN relaxation in a fixed cell, 4 runs (cell with vacuum): from 16 s (24 atoms, 54 k-points, 4 steps) to 3.1 min (60 atoms, 25 k-points, 5 steps) on 16 vCPUs, summing to 6.3 min.", "r²SCAN single point, 5 runs: from 35 s (12 atoms, 1,008 k-points) to 2.2 min (30 atoms, 98 k-points, cell with vacuum) on 16 vCPUs, summing to 6.3 min.", "r²SCAN single point, 2 runs (6 atoms): 53 s (2,058 k-points) and 54 s (2,100 k-points) on 4 vCPUs (AMD EPYC).", "r²SCAN single point with band energies, 2 runs (cell with vacuum): 2.9 min (30 atoms, 84 k-points, bands at 21 k-points) and 3.9 min (60 atoms, 49 k-points, bands at 20 k-points) on 16 vCPUs.", "r²SCAN single point (24 atoms, 112 k-points, cell with vacuum): 76 s on 16 vCPUs (Intel Xeon).", "Together these used 6.6 vCPU-hours.", "These runs were for 4 cuts of its faces together."]}}